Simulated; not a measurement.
{"formula": "FeV3(PO4)6", "space_group": "R3", "property": "electric field gradients and quadrupole couplings", "method": {"name": "r²SCAN+U (U = 2.5 eV on Fe and 1 eV on V)", "program": "dft", "known_error": "In our tests on 74 crystals, none a known magnet or with a U, 83 quadrupole couplings lay typically 10% from the measured ones, but small ones can be far off, and in four salts with nearly degenerate d orbitals Fe's Mössbauer splittings were mostly 1.6 to 3 times too large."}, "notes": ["The gradients are for atoms at rest. Vzz is the tensor's principal value of largest size. A coupling is the size of eQVzz/h, for the isotope's tabulated quadrupole moment Q (Stone, IAEA, INDC(NDS)-0833, 2021). A site's number counts its element's sites in the structure's order.", "The gradients are those of the magnetic state, whose order, uneven filling of the orbitals or slight distortion can give a site a gradient or an asymmetry that the structure's symmetry forbids. Where it makes a site's atoms differ, the largest is given. An NQR line leaves out the hyperfine field of that order, which would split it.", "The remaining notes are on the crystal's structure and ground state.", "In our tests on oxides, the gap in r²SCAN with a U missed measured ones by 0.5 eV on average, and was about as often too wide as too narrow.", "r²SCAN+U can choose the wrong magnetic order, or give one to a crystal that really has none."], "caution": "The crystal's structure or ground state is in some doubt; see the notes after the results.", "structure": {"cell": {"a": 8.319, "c": 21.495}, "sites": [["Fe", "3a", 0, 0, 0.0007], ["V", "3a", 0, 0, 0.2222], ["V", "3a", 0, 0, 0.4995], ["V", "3a", 0, 0, 0.7186], ["P", "9b", 0.0499, 0.3868, 0.7762], ["P", "9b", 0.0594, 0.6726, 0.2771], ["O", "9b", -0.0186, 0.8115, 0.5503], ["O", "9b", 0.0638, 0.209, 0.7649], ["O", "9b", 0.07, 0.2199, 0.0554], ["O", "9b", 0.0043, 0.8246, 0.2707], ["O", "9b", 0.1419, 0.4927, 0.1194], ["O", "9b", 0.1828, 0.7419, 0.6169], ["O", "9b", 0.1561, 0.4745, 0.8365], ["O", "9b", 0.1937, 0.7334, 0.3327]], "relaxed_in": "r²SCAN+U (U = 2.5 eV on Fe and 1 eV on V)", "starting_structure": "a calculated one from the Materials Project"}, "values": {"sites": {"Fe": {"Vzz_1e21_V_per_m2": 0.66, "asymmetry": 0.0}, "V1": {"Vzz_1e21_V_per_m2": 0.31, "asymmetry": 0.0, "Vzz_axis": "along c", "isotope": "51V", "quadrupole_coupling_size_MHz": 0.396, "highest_NQR_line_MHz": 0.085}, "V2": {"Vzz_1e21_V_per_m2": 0.78, "asymmetry": 0.0, "Vzz_axis": "along c", "isotope": "51V", "quadrupole_coupling_size_MHz": 0.975, "highest_NQR_line_MHz": 0.209}, "V3": {"Vzz_1e21_V_per_m2": 0.85, "asymmetry": 0.0, "Vzz_axis": "along c", "isotope": "51V", "quadrupole_coupling_size_MHz": 1.07, "highest_NQR_line_MHz": 0.23}, "P1": {"Vzz_1e21_V_per_m2": -2.86, "asymmetry": 0.53}, "P2": {"Vzz_1e21_V_per_m2": -3.11, "asymmetry": 0.48}, "O1": {"Vzz_1e21_V_per_m2": 10.1, "asymmetry": 0.17, "isotope": "17O", "quadrupole_coupling_size_MHz": 6.24, "highest_NQR_line_MHz": 1.86}, "O2": {"Vzz_1e21_V_per_m2": 9.58, "asymmetry": 0.12, "isotope": "17O", "quadrupole_coupling_size_MHz": 5.93, "highest_NQR_line_MHz": 1.77}, "O3": {"Vzz_1e21_V_per_m2": 9.08, "asymmetry": 0.17, "isotope": "17O", "quadrupole_coupling_size_MHz": 5.62, "highest_NQR_line_MHz": 1.68}, "O4": {"Vzz_1e21_V_per_m2": 9.43, "asymmetry": 0.12, "isotope": "17O", "quadrupole_coupling_size_MHz": 5.83, "highest_NQR_line_MHz": 1.75}, "O5": {"Vzz_1e21_V_per_m2": 9.29, "asymmetry": 0.11, "isotope": "17O", "quadrupole_coupling_size_MHz": 5.75, "highest_NQR_line_MHz": 1.72}, "O6": {"Vzz_1e21_V_per_m2": 9.29, "asymmetry": 0.15, "isotope": "17O", "quadrupole_coupling_size_MHz": 5.75, "highest_NQR_line_MHz": 1.72}, "O7": {"Vzz_1e21_V_per_m2": 10.3, "asymmetry": 0.09, "isotope": "17O", "quadrupole_coupling_size_MHz": 6.35, "highest_NQR_line_MHz": 1.9}, "O8": {"Vzz_1e21_V_per_m2": 10.1, "asymmetry": 0.18, "isotope": "17O", "quadrupole_coupling_size_MHz": 6.25, "highest_NQR_line_MHz": 1.86}}}, "ground_state": {"method": "r²SCAN+U", "program": "dft", "energy_above_hull_meV_per_atom": 38, "magnetic_order": "ferromagnetic", "kind_of_order_is_decided_in_this_method": false}, "notes_on_the_results": {"notes": ["By Löwdin's projections, V1's d orbitals hold 3.04 electrons, and dxy + dx²−y² − (dxz + dyz)/2 − dz² is +0.03, with z along the axis of Vzz; V2's d orbitals hold 3.05 electrons, and dxy + dx²−y² − (dxz + dyz)/2 − dz² is +0.01, with z along the axis of Vzz; V3's d orbitals hold 3.03 electrons, and dxy + dx²−y² − (dxz + dyz)/2 − dz² is 0.00, with z along the axis of Vzz. These counts move charge from anions to cations, so they compare only between sites with like neighbours, and to about 0.03 electron. A positive imbalance makes Vzz more positive, but uneven p orbitals, which aren't counted, often outweigh it.", "The remaining notes are on the crystal's structure and ground state.", "The magnetic order is undecided, since the lowest states are too close to rank with confidence. The spins lie 8.3 Å or more apart and hardly couple, so they would be paramagnetic at all but the lowest temperatures.", "The gap depends on the order: in r²SCAN+U and on the same k-points, another state, with opposed spins and no net moment, has a gap that is 0.06 eV wider."]}, "run_times": {"this_property": ["r²SCAN+U single point with electric field gradients (34 atoms, 98 k-points, spin-polarised): 49 s on 16 vCPUs (AMD EPYC).", "r²SCAN+U single point (34 atoms, 98 k-points, spin-polarised): 59 s on 16 vCPUs (AMD EPYC).", "Together these used 29 vCPU-minutes."]}}